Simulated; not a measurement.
{"formula": "BaMn(BO3)2", "space_group": "R-3", "property": "phonon spectrum", "method": {"name": "harmonic phonons by finite displacements in r²SCAN+U", "program": "The DFT code for the forces and phonopy 4.13 for the interpolation, with our own scripts for the force constants and sums", "known_error": "In our tests of r²SCAN on magnetic insulators, mostly with a U, the highest optical frequency at Γ, without any longitudinal shift, was typically 1% from the measured one and at worst 35% (17 crystals), and the entropy, which lacks the spins' part, up to 22% too low (4)."}, "notes": ["The force constants are from frozen waves at 4 distinct wavevectors, on a superlattice that is at least 9 Å across.", "The LO–TO splitting is from Born charges and ε∞ found by perturbation theory with PBEsol+U, on the crystal as relaxed in PBEsol+U, with a U of 3.9 eV on Mn, so the longitudinal modes and the highest frequency are less sure than the rest.", "The optical frequencies at Γ are without the shift of the longitudinal modes.", "On a superlattice under 10 Å across the displacements may be off by 5% or more, since it has few of the long waves on which they rest.", "The sums over the modes are given whether or not the crystal survives to each temperature, and leave out anharmonicity, thermal expansion and the spins' part.", "An instability between the calculated wavevectors could be missed, as could a weak one to a uniform strain.", "The Debye temperature is that of a Debye spectrum with the same mean frequency, and can lie far from the usual one, which rests on the sound waves.", "The dispersion's lines are in the reciprocal axes of the conventional cell, and run from Γ up to the wave that doubles the primitive cell. A point with * is interpolated, which is least sure for the lowest branches, and can make a real mode imaginary. At ζ = 0 the longitudinal modes have their shift for that direction. On a superlattice under 10 Å across, a low mode with * can be off by half or more, as one was in our test of HfVGe.", "Wavevectors q are in the reciprocal axes of the conventional cell.", "The remaining notes are on the crystal's structure and ground state.", "In our tests on oxides, the gap in r²SCAN with a U missed measured ones by 0.5 eV on average, and was about as often too wide as too narrow.", "r²SCAN+U can choose the wrong magnetic order, or give one to a crystal that really has none."], "caution": "The crystal's structure or ground state is in some doubt; see the notes after the results.", "values": {"has_imaginary_modes": false, "highest_frequency_cm-1": 1345, "optical_frequencies_at_gamma_cm-1": [105, 105, 126, 168, 168, 232, 279, 279, 292, 400, 400, 415, 426, 426, 442, 618, 618, 624, 624, 735, 749, 976, 977, 1184, 1184, 1229, 1229], "highest_longitudinal_frequency_at_gamma_cm-1": 1321, "frequencies_at_zone_boundary_cm-1": {"q = (0, 0, 3/2)": [65, 65, 78, 78, 130, 132, 162, 162, 228, 291, 291, 293, 387, 387, 417, 433, 433, 476, 614, 614, 629, 629, 752, 769, 977, 981, 1187, 1187, 1225, 1225], "q = (0, 1/2, 1)": [69, 77, 94, 109, 157, 180, 218, 237, 257, 281, 323, 342, 358, 370, 388, 393, 423, 459, 597, 617, 629, 643, 734, 744, 966, 975, 1201, 1206, 1221, 1345], "q = (1/2, 0, 1/2)": [72, 93, 93, 100, 167, 178, 218, 242, 257, 283, 323, 341, 347, 359, 390, 407, 420, 456, 593, 619, 626, 656, 733, 742, 966, 975, 1201, 1214, 1221, 1340]}, "dispersion_cm-1": {"(ζ, 0, 0)": {"ζ = 0": [0, 0, 0, 105, 119, 126, 168, 168, 232, 279, 281, 292, 400, 400, 415, 426, 442, 505, 618, 618, 624, 627, 735, 749, 976, 977, 1184, 1229, 1229, 1321], "ζ = 3/4*": [65, 76, 90, 112, 138, 163, 189, 205, 234, 286, 301, 309, 377, 383, 405, 415, 445, 461, 609, 613, 628, 636, 743, 747, 968, 972, 1200, 1215, 1233, 1293], "ζ = 3/2": [69, 77, 94, 109, 157, 180, 218, 237, 257, 281, 323, 342, 358, 370, 388, 393, 423, 459, 597, 617, 629, 643, 734, 744, 966, 975, 1201, 1206, 1221, 1345]}, "(ζ, ζ, 0)": {"ζ = 0": [0, 0, 0, 105, 119, 126, 168, 168, 232, 279, 281, 292, 400, 400, 415, 426, 442, 505, 618, 618, 624, 627, 735, 749, 976, 977, 1184, 1229, 1229, 1321], "ζ = 1/3*": [81, 84, 99, 124, 188, 189, 244, 256, 260, 283, 285, 295, 371, 375, 404, 412, 414, 420, 612, 624, 631, 632, 737, 737, 967, 967, 1197, 1228, 1237, 1321], "ζ = 1/2": [69, 77, 94, 109, 157, 180, 218, 237, 257, 281, 323, 342, 358, 370, 388, 393, 423, 459, 597, 617, 629, 643, 734, 744, 966, 975, 1201, 1206, 1221, 1345]}, "(0, 0, ζ)": {"ζ = 0": [0, 0, 0, 105, 105, 168, 168, 180, 232, 279, 279, 297, 400, 400, 415, 426, 426, 476, 618, 618, 624, 624, 749, 764, 977, 979, 1184, 1184, 1229, 1229], "ζ = 3/4*": [39, 39, 72, 96, 96, 165, 165, 168, 231, 285, 285, 295, 393, 393, 416, 431, 431, 476, 616, 616, 627, 627, 751, 767, 977, 980, 1185, 1185, 1227, 1227], "ζ = 3/2": [65, 65, 78, 78, 130, 132, 162, 162, 228, 291, 291, 293, 387, 387, 417, 433, 433, 476, 614, 614, 629, 629, 752, 769, 977, 981, 1187, 1187, 1225, 1225]}}, "density_of_states": {"bin_width_cm-1": 100, "percent_of_modes": [10, 12, 14, 12, 12, 1, 13, 7, 0, 7, 0, 1, 9, 3]}, "mean_frequency_cm-1": 519, "mean_frequency_by_element_cm-1": {"Ba": 96, "Mn": 343, "B": 878, "O": 499}, "debye_temperature_of_the_mean_frequency_K": 996, "widest_gap_cm-1": 203, "branch_groups": [{"branches": 18, "range_cm-1": [0, 505], "kinetic_energy_percent": {"O": 61, "Ba": 17, "Mn": 15}}, {"branches": 4, "range_cm-1": [593, 656], "kinetic_energy_percent": {"O": 86}}, {"branches": 2, "range_cm-1": [732, 769], "kinetic_energy_percent": {"B": 69, "O": 30}}, {"branches": 2, "range_cm-1": [964, 981], "kinetic_energy_percent": {"O": 98}}, {"branches": 4, "range_cm-1": [1184, 1345], "kinetic_energy_percent": {"B": 72, "O": 28}}], "zero_point_energy_meV_per_atom": 96.5, "vibrational_free_energy_meV_per_atom": {"50 K": 96, "100 K": 95, "200 K": 87, "298 K": 74, "600 K": 2, "1000 K": -144}, "vibrational_entropy_J_per_K_mol_atoms": {"50 K": 1.3, "100 K": 4.2, "200 K": 10.5, "298 K": 16.0, "600 K": 29.1, "1000 K": 40.6}, "isochoric_heat_capacity_J_per_K_mol_atoms": {"50 K": 2.6, "100 K": 6.3, "200 K": 12.1, "298 K": 15.8, "600 K": 21.2, "1000 K": 23.4}, "isochoric_specific_heat_at_298_K_J_per_g_K": 0.51, "mean_on_site_force_constant_N_per_m": {"Ba": 95, "Mn": 468, "B": 584, "O": 326}, "rms_displacement_along_one_axis_at_298_K_Å": {"Ba": 0.089, "Mn": 0.064, "B": 0.073, "O": 0.089}, "rms_displacement_along_one_axis_at_0_K_Å": {"Ba": 0.038, "Mn": 0.036, "B": 0.052, "O": 0.057}, "rms_displacement_by_axis_at_298_K_Å": {"Ba": {"c": 0.083, "perpendicular to c": 0.092}, "Mn": {"c": 0.078, "perpendicular to c": 0.055}, "B": {"c": 0.083, "perpendicular to c": 0.067}, "O": {"c": 0.107, "perpendicular to c": 0.079}}}, "structure": {"cell": {"a": 4.866, "c": 17.244}, "sites": [["Ba", "3a", 0, 0, 0], ["Mn", "3b", 0, 0, 0.5], ["B", "6c", 0, 0, 0.225], ["O", "18f", 0.0217, 0.4296, 0.8975]], "relaxed_in": "r²SCAN+U (U = 1.7 eV on Mn)", "starting_structure": "a calculated one from the Alexandria database"}, "ground_state": {"method": "r²SCAN+U", "program": "dft", "energy_above_hull_meV_per_atom": 21, "magnetic_order": "antiferromagnetic", "kind_of_order_is_decided_in_this_method": false}, "notes_on_the_results": {"notes": ["The zone's boundary is listed only where a wave doubles the cell. The softest mode there has 88% of its kinetic energy on Ba and 11% on O, and moves the atoms mostly perpendicular to c. Ba moves furthest.", "The forces are those of its calculated antiferromagnetic order at 0 K.", "The remaining notes are on the crystal's structure and ground state.", "The magnetic order is undecided, since the lowest states are too close to rank with confidence.", "The gap depends on the order: in r²SCAN+U and on the same k-points, another state, with a net moment of 3.0 μB per formula unit, has a gap that is 0.08 eV narrower."]}, "run_times": {"this_property": ["r²SCAN+U single point, 52 runs (spin-polarised): from 10 s (20 atoms, 100 k-points) to 38 s (40 atoms, 50 k-points) on 16 vCPUs, summing to 18 min.", "PBEsol+U single point (20 atoms, 49 k-points, spin-polarised): 8 s on 4 vCPUs (AMD EPYC).", "PBEsol+U single point (20 atoms, 200 k-points, spin-polarised): 9 s on 16 vCPUs (AMD EPYC).", "PBEsol+U relaxation (20 atoms, 49 k-points, spin-polarised, 6 steps): 9 s on 16 vCPUs (AMD EPYC).", "PBEsol+U single point with band energies, 2 runs (20 atoms, 200 k-points, spin-polarised): 11 s (bands at 26 k-points) and 18 s (bands at 68 k-points) on 16 vCPUs (AMD EPYC).", "PBEsol+U DFPT permittivity and Born charges with their ground state (20 atoms, 98 k-points, further k-points of its own for the field's response, spin-polarised): 30 s on 16 vCPUs (AMD EPYC).", "phonopy, phonon spectrum and thermal properties from given force constants (10 atoms): 4 s on 4 vCPUs (AMD EPYC).", "phonopy, phonon density of states from given force constants (10 atoms): 2 s on 4 vCPUs (AMD EPYC).", "phonopy, phonon dispersion from given force constants (10 atoms): 2 s on 4 vCPUs (AMD EPYC).", "Together these used 5.2 vCPU-hours."]}}